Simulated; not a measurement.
{"material": "YB₁₂ on AlGaN₂(000-1)", "family": "contacts to nitride semiconductors", "design": {"semiconductor": "AlGaN2", "face": "(000-1)", "contact": "YB12"}, "name": "YB₁₂ on AlGaN₂(000-1)", "semiconductor": "AlGaN2", "semiconductor_face": "(000-1)", "contact": "YB12", "contact_structure": "relaxed from COD 2310102", "contact_space_group": "Fm-3m", "spin": "none, so any magnetic order is left out", "terminating_element": null, "segregated_element": null, "method": "Periodic cells of alternating semiconductor and contact, each with two interfaces and its own orientation of the contact, which takes the strain. The learned potential PET-MAD chose each cell's endings and arrangement. Our DFT code then relaxed all but the semiconductor's middle in r²SCAN (PAW, 480 eV). A barrier joins r²SCAN's Fermi level to the bulk's HSE06 band edges through the electrostatic potential in that middle, with spin–orbit coupling in the valence edge. It is the named face's, and the interface energy is the mean of that face's and the opposite one's. The interface energy is against the bulk semiconductor and the strained contact, whose strain energy is the learned potential's, at the chemical potentials given, which are in the middle of any range that is left free, and against the pure element for any added atoms. That with no reservoir has each cell at the potentials that favour it least, of those that the two crystals allow with the difference between the two mixed elements held as given. A relaxation has settled once its forces are under 0.12 eV/Å and the next step promises under 0.03 eV, or once they are under 0.35 eV/Å and two steps have gained under 0.03 eV.", "check_against_measurements": {"summary": "This method failed its comparison with measurements on such contacts. Against published electron barriers of 13 contacts on GaN and AlN, it was 1.16 eV off (root mean square), though studies of n-type and p-type layers differ by more than that among themselves. Within one study, the difference between two contacts was 1.00 eV off, which is worse than the 0.42 eV of predicting none. AlGaN₂, BN, most compounds and interface energies are unchecked. That comparison came before the search was made to favour stoichiometric faces, and a rerun of most of its cases was still worse than predicting none. The calculated gaps of GaN and AlN are 3.15 and 5.61 eV, against a measured 3.43 (Liu et al., MRS Proceedings) and 6.02 (Physical Review B 82, 075208, 2010). So these values are this method's, and aren't known to be a real contact's.", "properties": {}}, "notes": ["with one cell, the barrier is that of the arrangement found, and another search could give a different one", "across this face the ordered alloy is a stack of pure planes, and each face is tried with only three of its four endings, so which parent compound's layer the contact meets, and a surplus of up to a plane, needn't be a preference", "on this polar face the barrier is rough, as the potential's slope in the semiconductor's middle is followed in a straight line to the face", "every interface is clean and at 0 K; the search lets the outer 3 to 4 Å of each crystal mix, which for a reactive metal can take up most or all of the contact, as that may be only 11 Å thick", "the search is short and can miss the lowest arrangement, and the barriers have no image lowering or band bending", "the k-mesh is shifted to leave out the zone's centre, so states at a band's very edge aren't sampled; a negative barrier means that the Fermi level lies in the band, and its size is rough", "VASP supplied the band edges' small steps from the k-mesh to the true extrema, and the spin–orbit shift", "the two mixed elements' chemical potentials differ as the energies of formation of AlN and GaN do, or as nearly as the contact allows", "in choosing the cells, any more or less N than a stoichiometric face has was priced at whichever end of the semiconductor's range of chemical potentials favours it least", "AlGaN₂ is an ordered crystal, which stands for the alloy with equal parts", "the search could add or remove outer atoms, so the element that meets the contact needn't be the one that usually ends this face"], "caution": "Some of these results are doubtful; see the notes after them.", "electron_barrier_eV": 0.7, "hole_barrier_eV": 3.48, "hse06_band_gap_eV": 4.18, "interface_energy_J_per_m2": 0.81, "interface_energy_with_no_reservoir_J_per_m2": 1.87, "values_are": "means over the cells", "cells_without_a_result": 0, "barrier_standard_error_eV": 0.27, "barrier_standard_error_is": "from the 0.27 eV by which such a contact's cells usually scatter", "chemical_potentials_against_the_elements_eV": {"Al": -2.6, "Ga": -0.65, "N": -0.65, "Y": -1.74, "B": -0.14}, "cells": [{"contact_face": "(111)", "contact_strains_percent": [2.9, 2.9], "area_angstrom2": 25.7, "formula": "Al12B38Ga12N27Y4", "electron_barrier_eV": 0.7, "hole_barrier_eV": 3.48, "interface_energy_J_per_m2": 0.81, "rough_electron_barrier_at_the_opposite_face_eV": 1.68, "k_mesh": [6, 6, 1], "largest_force_eV_per_angstrom": 0.081, "relaxation_settled": true, "thickest_mixed_layer_angstrom": 1.4, "contact_atoms": 42, "contact_atoms_over_3.6_angstrom_from_the_semiconductors": 21, "structure_from_the_learned_potential": {"lattice_angstrom": [[4.718, 2.724, 0.0], [-4.718, 2.724, 0.0], [-2.381, -1.39, 35.767]], "species": ["B", "B", "B", "B", "B", "B", "B", "B", "B", "Y", "N", "B", "B", "N", "N", "Y", "Ga", "Ga", "N", "N", "N", "Ga", "Al", "Al", "Al", "N", "N", "N", "Ga", "Ga", "Ga", "N", "N", "N", "Al", "Al", "Al", "N", "N", "N", "Ga", "Ga", "Ga", "N", "N", "N", "Al", "Al", "Al", "N", "N", "N", "Ga", "Ga", "Ga", "N", "N", "N", "Al", "Al", "Al", "N", "N", "N", "B", "B", "B", "B", "B", "B", "B", "B", "B", "B", "B", "B", "Y", "B", "B", "B", "B", "B", "B", "B", "B", "B", "B", "B", "B", "Y", "B", "B", "B"], "cartesian_positions_angstrom": [[-0.811, 3.231, -14.049], [-2.348, 2.353, -13.978], [-0.805, 5.076, -13.933], [2.39, 3.219, -13.874], [-3.951, 3.275, -13.902], [0.784, 2.327, -13.85], [-0.285, 4.008, -12.558], [-3.369, 2.356, -12.467], [1.381, 3.204, -12.336], [-0.828, 1.468, -11.945], [-1.183, 3.746, -11.38], [-2.56, 3.396, -11.258], [1.914, 2.587, -10.63], [1.425, 1.272, -10.037], [2.773, 3.503, -9.919], [0.446, 4.624, -10.168], [3.106, 3.629, -8.067], [1.638, 1.001, -8.072], [0.033, 5.489, -7.42], [-1.634, 2.684, -7.311], [1.638, 2.694, -7.221], [0.003, 3.585, -7.359], [-1.633, 2.692, -5.366], [0.008, 0.062, -5.409], [1.629, 2.694, -5.33], [-3.152, 3.624, -4.817], [-1.556, 0.908, -4.824], [-0.008, 3.64, -4.975], [-3.145, 3.632, -2.846], [-1.573, 0.908, -2.846], [0.0, 3.632, -2.846], [-1.573, 2.724, -2.178], [0.0, 0.0, -2.178], [1.573, 2.724, -2.178], [-1.573, 2.724, -0.286], [0.0, 0.0, -0.286], [1.573, 2.724, -0.286], [-3.145, 3.632, 0.286], [-1.573, 0.908, 0.286], [0.0, 3.632, 0.286], [-3.145, 3.632, 2.252], [-1.573, 0.908, 2.252], [0.0, 3.632, 2.252], [-1.573, 2.724, 2.919], [0.0, 0.0, 2.919], [1.573, 2.724, 2.919], [-1.572, 2.724, 4.802], [0.001, 0.0, 4.821], [1.574, 2.724, 4.801], [-3.136, 3.638, 5.393], [-1.583, 0.912, 5.392], [0.001, 3.62, 5.393], [1.595, 0.924, 7.344], [3.12, 3.646, 7.344], [0.001, 3.605, 7.344], [-0.001, 0.0, 7.915], [-1.574, 2.725, 8.076], [1.572, 2.725, 8.089], [0.0, -0.0, 9.74], [-1.572, 2.724, 9.977], [1.573, 2.725, 9.997], [-0.01, 3.7, 10.51], [-1.509, 0.883, 10.508], [-3.2, 3.588, 10.508], [-0.016, 4.368, 11.897], [-0.927, 0.553, 11.895], [-3.776, 3.251, 11.895], [1.486, 4.553, 13.17], [0.032, 1.732, 13.165], [3.2, 1.884, 13.163], [3.003, 3.654, 13.315], [0.05, 3.498, 13.318], [1.667, 1.019, 13.313], [0.444, 4.49, 14.712], [3.673, 2.814, 14.704], [0.611, 0.859, 14.706], [-1.573, 2.727, 15.354], [0.997, 3.606, 16.106], [2.628, 2.777, 16.088], [1.106, 1.781, 16.093], [-0.038, 3.67, 17.565], [-1.578, 4.557, 17.553], [1.566, 4.554, 17.557], [-3.154, 3.605, 17.566], [3.174, 3.674, 17.526], [-0.007, 1.841, 17.522], [2.084, 1.804, 19.016], [0.522, 2.742, 19.007], [2.138, 3.62, 18.998], [4.714, 2.739, 19.7], [-2.111, 3.644, 20.402], [-0.528, 2.725, 20.382], [-2.07, 1.807, 20.369]]}, "structure_relaxed_in_r2scan": {"lattice_angstrom": [[4.718, 2.724, 0.0], [-4.718, 2.724, 0.0], [-2.382, -1.565, 35.806]], "species": ["B", "B", "B", "B", "B", "B", "B", "B", "B", "Y", "N", "B", "B", "N", "N", "Y", "Ga", "Ga", "N", "N", "N", "Ga", "Al", "Al", "Al", "N", "N", "N", "Ga", "Ga", "Ga", "N", "N", "N", "Al", "Al", "Al", "N", "N", "N", "Ga", "Ga", "Ga", "N", "N", "N", "Al", "Al", "Al", "N", "N", "N", "Ga", "Ga", "Ga", "N", "N", "N", "Al", "Al", "Al", "N", "N", "N", "B", "B", "B", "B", "B", "B", "B", "B", "B", "B", "B", "B", "Y", "B", "B", "B", "B", "B", "B", "B", "B", "B", "B", "B", "B", "Y", "B", "B", "B"], "cartesian_positions_angstrom": [[-0.845, 3.412, -14.1], [-2.385, 2.537, -14.01], [-0.826, 5.263, -13.962], [2.365, 3.4, -13.868], [-3.981, 3.459, -13.892], [0.749, 2.521, -13.842], [-0.298, 4.167, -12.613], [-3.39, 2.498, -12.491], [1.354, 3.397, -12.341], [-0.836, 1.687, -11.888], [-1.242, 3.954, -11.505], [-2.6, 3.55, -11.291], [1.894, 2.759, -10.554], [1.437, 1.406, -10.078], [2.862, 3.585, -9.908], [0.208, 4.908, -10.125], [3.081, 3.646, -7.982], [1.634, 0.997, -7.959], [0.02, 5.495, -7.402], [-1.629, 2.698, -7.246], [1.612, 2.711, -7.179], [0.005, 3.47, -7.932], [-1.586, 2.721, -5.364], [0.004, 0.007, -5.45], [1.582, 2.722, -5.331], [-3.158, 3.624, -4.795], [-1.554, 0.906, -4.799], [-0.006, 3.642, -4.817], [-3.145, 3.632, -2.846], [-1.573, 0.908, -2.846], [0.0, 3.632, -2.846], [-1.573, 2.724, -2.178], [0.0, 0.0, -2.178], [1.573, 2.724, -2.178], [-1.573, 2.724, -0.286], [0.0, 0.0, -0.286], [1.573, 2.724, -0.286], [-3.145, 3.632, 0.286], [-1.573, 0.908, 0.286], [0.0, 3.632, 0.286], [-3.145, 3.632, 2.252], [-1.573, 0.908, 2.252], [0.0, 3.632, 2.252], [-1.573, 2.724, 2.919], [0.0, 0.0, 2.919], [1.573, 2.724, 2.919], [-1.572, 2.725, 4.803], [0.0, 0.001, 4.822], [1.573, 2.725, 4.8], [-3.136, 3.64, 5.389], [-1.584, 0.914, 5.389], [0.001, 3.621, 5.39], [1.598, 0.927, 7.345], [3.118, 3.646, 7.345], [0.003, 3.603, 7.345], [0.0, 0.002, 7.902], [-1.573, 2.726, 8.06], [1.573, 2.726, 8.082], [-0.0, 0.002, 9.735], [-1.572, 2.726, 9.979], [1.574, 2.726, 10.014], [-0.015, 3.709, 10.489], [-1.5, 0.887, 10.492], [-3.201, 3.583, 10.488], [-0.029, 4.369, 11.895], [-0.919, 0.562, 11.896], [-3.772, 3.248, 11.892], [1.477, 4.555, 13.144], [0.043, 1.722, 13.13], [3.209, 1.896, 13.134], [3.009, 3.652, 13.319], [0.059, 3.497, 13.31], [1.664, 1.012, 13.313], [0.435, 4.481, 14.706], [3.661, 2.814, 14.706], [0.611, 0.858, 14.702], [-1.568, 2.723, 15.443], [1.0, 3.612, 16.109], [2.627, 2.759, 16.103], [1.078, 1.784, 16.102], [-0.024, 3.657, 17.579], [-1.561, 4.543, 17.574], [1.575, 4.554, 17.561], [-3.137, 3.601, 17.565], [3.174, 3.653, 17.551], [-0.005, 1.816, 17.556], [2.094, 1.803, 19.034], [0.514, 2.722, 19.028], [2.12, 3.624, 19.015], [4.704, 2.748, 19.711], [-2.114, 3.658, 20.416], [-0.538, 2.712, 20.403], [-2.087, 1.809, 20.379]]}}], "notes_on_the_results": {"notes": ["in cell 1 the two interfaces together hold much more N than the semiconductor's formula gives, as the search could add and remove atoms; a real contact with less N to draw on could have another barrier", "the search could add or remove atoms at the chemical potentials given, as if from a reservoir, and the interface energy includes what that gained; had the two crystals been their only source, with pure elements left over or the alloy's proportions shifted, the same cells would give 1.87 J/m², or less if those elements reacted in turn"]}, "run_times": ["structure search with the learned potential PET-MAD (93 atoms): 566 s on 16 vCPUs (AMD EPYC).", "r²SCAN relaxation in our DFT code (93 atoms): 341 s on 16 vCPUs (Intel Xeon).", "r²SCAN single point in our DFT code (93 atoms): 230 s on 16 vCPUs (Intel Xeon)."]}